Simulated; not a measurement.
{"formula": "RbSnI3", "space_group": "Pnma", "property": "band gap under pressure", "method": {"name": "r²SCAN+rVV10, from cells of slightly less and more volume with the shape and atoms relaxed, at 0 K", "program": "dft", "known_error": "In our tests of r²SCAN on nine mostly stiff crystals without moments, the gap's dE/d ln V was on average 1.0 eV from the measured one and its dE/dP 7 meV per GPa, though a soft crystal's error per GPa can be many times that."}, "notes": ["The slopes leave out spin–orbit coupling, which can change them.", "The remaining notes are on the crystal's structure and ground state.", "The gap of a halide in r²SCAN+rVV10 is typically 25 to 35% too narrow, by our tests.", "With spin–orbit coupling a gap in r²SCAN+rVV10 is usually too narrow, so it needn't be nearer the real one than the gap without."], "caution": "Some of these results are doubtful; see the notes after them.", "values": {"gap_slope_with_pressure_meV_per_GPa": -59.6, "gap_slope_with_log_volume_eV": 1.0, "least_direct_gap_slope_with_log_volume_eV": 0.98, "hydrostatic_bulk_modulus_GPa": 16.8}, "structure": {"cell": {"a": 10.176, "b": 4.698, "c": 17.258}, "sites": [["Rb", "4c", 0.0864, 0.25, 0.1715], ["Sn", "4c", 0.3403, 0.25, 0.9398], ["I", "4c", 0.1972, 0.25, 0.7883], ["I", "4c", 0.3395, 0.25, 0.5053], ["I", "4c", 0.4708, 0.25, 0.1203]], "relaxed_in": "r²SCAN+rVV10", "starting_structure": "a measured one from the Crystallography Open Database"}, "ground_state": {"method": "r²SCAN+rVV10", "program": "dft", "energy_above_hull_meV_per_atom": 0, "band_gap_eV": 2.2, "band_gap_with_spin_orbit_eV": 2.07, "magnetic_order": "none"}, "notes_on_the_results": {"notes": ["With 2% less and more volume (steps of 0.02 in ln V), and the shape and atoms relaxed, the pressure changes by +0.35 and −0.32 GPa, which is a bulk modulus of 16.8 GPa. Each 1% of volume changes a by 0.53%, b by 0.23% and c by 0.24%.", "The r²SCAN+rVV10 gap changes by −19 meV when squeezed and by +21 meV when stretched, so dE/d ln V is 1.00 eV and dE/dP is −59.6 meV per GPa.", "The least direct gap changes by −18 meV when squeezed and by +21 meV when stretched, so its dE/d ln V is 0.98 eV and its dE/dP is −58.4 meV per GPa.", "A slope of under 1 eV in the volume is within the method's error, so even its sign is unsure.", "The remaining notes are on the crystal's structure and ground state.", "Learned potentials relaxed some other structures of this formula and put them higher, and DFT didn't calculate them, so one may still be lower.", "The ground state's band edges weren't searched for again with spin–orbit coupling, so its gap with that may be too wide."]}, "run_times": {"this_property": ["r²SCAN+rVV10 relaxation in a fixed cell, 6 runs (20 atoms, 60 k-points): from 26 s (1 step) to 3.1 min (5 steps) on 16 vCPUs (Intel Xeon), summing to 7.5 min.", "r²SCAN+rVV10 single point with band energies, 3 runs (20 atoms, 12 k-points, bands at 51 k-points): 26 to 39 s each on 16 vCPUs, summing to 1.7 min.", "Together these used 2.4 vCPU-hours."]}}